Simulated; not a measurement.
{"formula": "InTe", "space_group": "I4/mcm", "property": "Seebeck coefficient against doping and temperature", "of": {"carriers": "electrons"}, "method": {"name": "Boltzmann equation at a constant relaxation time, on r²SCAN's bands with spin–orbit coupling and without rVV10", "program": "The DFT code and BoltzTraP2 26.3.1", "known_error": "In our tests on six undoped semimetals at 300 K, it had the wrong sign in four, and missed the measured coefficients by 9 to 177 μV/K. In later tests with the DFT code on ScAs and WSi₂, whose bands overlap by over 1 eV, it had the right signs, and missed their small coefficients by up to 7 μV/K. In our tests on 18 doped crystals with gaps under 1 eV in r²SCAN, it missed 76 measured coefficients by 24 μV/K in the median, and nine in ten by under 100."}, "notes": ["BoltzTraP2 interpolated the bands from 297 k-points that symmetry leaves distinct, and misses further points near the edges by about 1 meV.", "Each mass is that of one parabolic band with as many electrons and the same conductivity or Seebeck coefficient. Those are of the electrons alone, and count the undoped crystal's own among them.", "The values without an axis are for grains of all orientations side by side.", "While one sign of carrier conducts, the coefficient depends on how the relaxation time changes with energy, and not on its length. The second set of values has scattering in proportion to the density of states, which in doped crystals missed measurements by more, nearly always falling short, and sometimes had the wrong sign. Among undoped semimetals it had the measured sign in CoSi, NbP, NbAs, TaAs and ScAs, but on r²SCAN's bands not in Fe₂VAl.", "Doping only moves the Fermi level in the static crystal's bands, which is crude at 10²¹ per cm³. Phonon drag and polarons are left out, and whether the crystal can be so doped or so heated isn't calculated.", "The remaining notes are on the crystal's structure and ground state.", "A real form can lie above another if it is made at high pressure or temperature. DFT can also misrank two forms, as r²SCAN puts rutile above anatase, and hcp Co above bcc."], "caution": "Some of these results are doubtful; see the notes after them.", "structure": {"cell": {"a": 8.464, "c": 7.159}, "sites": [["In", "4a", 0, 0, 0.25], ["In", "4b", 0, 0.5, 0.25], ["Te", "8h", 0.1827, 0.6827, 0]], "relaxed_in": "r²SCAN+rVV10", "starting_structure": "a calculated one from the Materials Project"}, "values": {"net_doping_per_cm3": [1e+18, 1e+19, 1e+20, 1e+21], "seebeck_coefficient_microvolt_per_K": {"300 K": [-57, -88, -86, -43], "600 K": [-68, -87, -139, -72], "900 K": [-72, -84, -147, -93]}, "seebeck_coefficient_with_scattering_by_density_of_states_microvolt_per_K": {"300 K": [-20, -38, -21, -1], "600 K": [10, 1, -34, -13], "900 K": [23, 20, -13, -20]}, "seebeck_coefficient_by_axis_microvolt_per_K": {"a": {"300 K": [-13, -53, -87, -37], "600 K": [-22, -43, -129, -65], "900 K": [-24, -36, -118, -87]}, "c": {"300 K": [-162, -154, -83, -52], "600 K": [-189, -190, -156, -81], "900 K": [-200, -203, -198, -101]}}, "conductivity_over_relaxation_time_1e18_per_ohm_m_s": {"300 K": [2.9, 3.3, 12, 78], "600 K": [5.7, 6.0, 12, 75], "900 K": [9.2, 9.4, 13, 70]}, "conductivity_over_relaxation_time_by_axis_1e18_per_ohm_m_s": {"a": {"300 K": [3.0, 3.2, 11, 67], "600 K": [6.2, 6.3, 11, 63], "900 K": [10, 10, 13, 59]}, "c": {"300 K": [2.5, 3.4, 15, 100], "600 K": [4.7, 5.4, 14, 98], "900 K": [7.6, 8.1, 15, 91]}}, "undoped_seebeck_coefficient_microvolt_per_K": {"300 K": -52, "600 K": -66, "900 K": -71}, "undoped_seebeck_coefficient_with_scattering_by_density_of_states_microvolt_per_K": {"300 K": -18, "600 K": 11, "900 K": 24}, "undoped_seebeck_coefficient_by_axis_microvolt_per_K": {"a": {"300 K": -9, "600 K": -19, "900 K": -23}, "c": {"300 K": -163, "600 K": -189, "900 K": -199}}, "undoped_conductivity_over_relaxation_time_1e18_per_ohm_m_s": {"300 K": 2.8, "600 K": 5.7, "900 K": 9.2}, "undoped_conductivity_over_relaxation_time_by_axis_1e18_per_ohm_m_s": {"a": {"300 K": 3.0, "600 K": 6.2, "900 K": 10}, "c": {"300 K": 2.4, "600 K": 4.7, "900 K": 7.5}}, "undoped_carriers_of_each_sign_per_cm3": {"300 K": 1.2e+19, "600 K": 2.8e+19, "900 K": 5.2e+19}, "fermi_level_above_the_conduction_band_bottom_eV": {"300 K": [0.02, 0.04, 0.13, 0.38], "600 K": [0.01, 0.02, 0.11, 0.36], "900 K": [-0.01, 0.0, 0.07, 0.34]}, "conductivity_mass_in_electron_masses": {"300 K": [0.19, 0.19, 0.23, 0.36], "600 K": [0.23, 0.24, 0.26, 0.38], "900 K": [0.28, 0.28, 0.3, 0.41]}, "seebeck_mass_in_electron_masses": {"300 K": [0.49, 0.5, 0.66, 1.4], "600 K": [0.65, 0.66, 0.75, 1.2], "900 K": [0.82, 0.82, 0.87, 1.1]}, "highest_power_factor_over_relaxation_time_1e10_W_per_m_K2_s": {"300 K": 14, "600 K": 40, "900 K": 65}, "doping_at_that_power_factor_per_cm3": {"300 K": 1e+21, "600 K": 8e+20, "900 K": 7e+20}, "seebeck_coefficient_at_that_power_factor_microvolt_per_K": {"300 K": -43, "600 K": -80, "900 K": -114}, "with_a_coefficient_of_at_least_100_microvolt_per_K": {"highest_power_factor_over_relaxation_time_1e10_W_per_m_K2_s": {"300 K": 8.1, "600 K": 36}, "doping_at_that_power_factor_per_cm3": {"300 K": 6e+19, "600 K": 4e+20}, "seebeck_coefficient_at_that_power_factor_microvolt_per_K": {"300 K": -100, "600 K": -100}}, "overlap_of_these_bands_eV": 0.04}, "ground_state": {"method": "r²SCAN+rVV10", "program": "dft", "energy_above_hull_meV_per_atom": 67, "magnetic_order": "none"}, "notes_on_the_results": {"notes": ["The undoped crystal's own electrons and holes change the coefficient by 10 μV/K or more up to 10¹⁹ per cm³ at 300 K, up to 10²⁰ at 600 K and up to 10²⁰ at 900 K, and the second set's often at heavier doping and lower temperature too. Those values hang on the overlap, and on giving electrons and holes the same relaxation time. r²SCAN can close a real gap. HSE06 gives these bands a gap of 0.15 eV.", "The bands have an overlap of 0.04 eV, against an overlap of 0.06 eV without spin–orbit coupling. A narrow gap or an overlap can change much with the method, and these results with it.", "Within 0.3 eV of their bottom, the conduction bands have minima at a point near k = (0.5, 0.49, 0.26) (4 valleys) and at a point near k = (0, 0, 0.83) (2 valleys, 0.09 eV higher). Here k is in the reciprocal axes of the conventional cell. Valleys with a barrier of under 15 meV between them count as one.", "If the real crystal has a gap, even HSE06 may leave it too narrow or closed, since the structure was relaxed without one, which can move the bonds that set it.", "The undoped values hang on the overlap, and the coefficient above all on the assumption that electrons and holes have the same relaxation time. At 600 and 900 K the two sets disagree even in its sign, so the bands alone don't settle it.", "The highest power factor is sought among the dopings of 10¹⁷ to 10²¹ per cm³ that give the coefficient the carriers' own sign, and leave the Fermi level within 0.5 eV of the overlap. At 300 K it is still rising at one of those limits. At 300 and 600 K its coefficient is under 100 μV/K in size, so the carriers' own conduction of heat would leave a poor thermoelectric.", "The remaining notes are on the crystal's structure and ground state.", "The crystal lies 67 meV per atom above another structure of this formula, one built by analogy with a form of InSe, in space group R3m.", "The ground state's bands, in r²SCAN+rVV10, touch or overlap only slightly, and that functional can close a real gap."]}, "run_times": {"this_property": ["r²SCAN single point, 3 runs (8 atoms): from 6 s (32 k-points) to 12 s (7×7×7 k-mesh) on 4 vCPUs (AMD EPYC), summing to 30 s.", "r²SCAN single point with band energies, 3 runs (8 atoms, 192 k-points): from 9 s (bands at 10 k-points) to 22 s (bands at 86 k-points) on 4 vCPUs (AMD EPYC), summing to 46 s.", "r²SCAN single point with band energies (8 atoms, 192 k-points, bands at 263 k-points): 14 s on 16 vCPUs (AMD EPYC).", "r²SCAN+SOC single point with band energies, 4 runs (8 atoms, 192 k-points): from 18 s (bands at 27 k-points) to 37 s (bands at 153 k-points) on 16 vCPUs (AMD EPYC), summing to 1.8 min.", "BoltzTraP2, band interpolation and Boltzmann transport (8 atoms, 6 bands, 297 irreducible k-points): 9 s on 4 vCPUs (AMD EPYC).", "BoltzTraP2, band interpolation and search for valleys (8 atoms, 6 bands, 297 irreducible k-points): 8 s on 4 vCPUs (AMD EPYC).", "Together these used 38 vCPU-minutes."]}}